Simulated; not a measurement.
{"formula": "Y2Ni4GeSi3", "space_group": "P-4m2", "property": "electric field gradients and quadrupole couplings", "method": {"name": "r²SCAN", "program": "our DFT code", "known_error": "In our tests on 74 crystals, 83 quadrupole couplings of various elements lay typically 10% from the measured ones, and within 25% four times in five, though small ones can be far off."}, "notes": ["The gradients are for atoms at rest. Vzz is the tensor's principal value of largest size. A coupling is the size of eQVzz/h, for the isotope's tabulated quadrupole moment Q (Stone, IAEA, INDC(NDS)-0833, 2021). A site's number counts its element's sites in the structure's order."], "caution": "Some of these results are doubtful; see the notes after them.", "values": {"sites": {"Y": {"Vzz_1e21_V_per_m2": 3.02, "asymmetry": 0.22}, "Ni1": {"Vzz_1e21_V_per_m2": -0.68, "asymmetry": 0.0, "isotope": "61Ni", "quadrupole_coupling_size_MHz": 2.66, "highest_NQR_line_MHz": 1.33}, "Ni2": {"Vzz_1e21_V_per_m2": -0.53, "asymmetry": 0.0, "isotope": "61Ni", "quadrupole_coupling_size_MHz": 2.07, "highest_NQR_line_MHz": 1.04}, "Ni3": {"Vzz_1e21_V_per_m2": -0.79, "asymmetry": 0.13, "isotope": "61Ni", "quadrupole_coupling_size_MHz": 3.11, "highest_NQR_line_MHz": 1.56}, "Ge": {"Vzz_1e21_V_per_m2": -8.74, "asymmetry": 0.0, "Vzz_axis": "along c", "isotope": "73Ge", "quadrupole_coupling_size_MHz": 41.4, "highest_NQR_line_MHz": 6.91}, "Si1": {"Vzz_1e21_V_per_m2": -3.44, "asymmetry": 0.0}, "Si2": {"Vzz_1e21_V_per_m2": 0.18, "asymmetry": 0.17}}}, "structure": {"cell": {"a": 3.967, "c": 9.491}, "sites": [["Y", "2g", 0, 0.5, 0.2477], ["Ni", "1a", 0, 0, 0], ["Ni", "1b", 0.5, 0.5, 0], ["Ni", "2g", 0, 0.5, 0.63], ["Ge", "1c", 0.5, 0.5, 0.5], ["Si", "1d", 0, 0, 0.5], ["Si", "2g", 0, 0.5, 0.8732]], "relaxed_in": "r²SCAN", "starting_structure": "a calculated one from the Alexandria database"}, "ground_state": {"method": "r²SCAN", "program": "our DFT code", "energy_above_hull_meV_per_atom": 17, "magnetic_order": "none"}, "notes_on_the_results": {"notes": ["By Löwdin's projections, Ge's p orbital along the axis of Vzz holds 1.17 electrons, and the two across it 0.96 each on average. These counts move charge from anions to cations, so they compare only between sites with like neighbours, and to about 0.03 electron. In our tests such counts followed large changes of a gradient, but not always those of about 10%.", "The gradient at Ni1, Ni2 and Ni3 is less sure than the known error says. In our repeats of gradients over 0.3 × 10²¹ V/m² that passed our other checks, our DFT code's and VASP's sizes differed by over a quarter at 17 of 48 sites of Ni and 12 of 44 of Ir, against 4% of all others.", "At Y, Ni1, Ni2, Ni3, Si1 and Si2, a coarser mesh of k-points may change the gradient by up to a quarter, or by 0.04 × 10²¹ V/m² where it is small."]}, "run_times": {"this_property": ["Our DFT code, r²SCAN single point with electric field gradients (10 atoms, 2,700 k-points): 36 s on 16 vCPUs (AMD EPYC).", "Our DFT code, r²SCAN single point with electric field gradients (10 atoms, 1,280 k-points): 60 s on 4 vCPUs (AMD EPYC).", "Our DFT code, r²SCAN single point (10 atoms, 588 k-points): 43 s on 4 vCPUs (AMD EPYC).", "Together these used 16 vCPU-minutes."]}}